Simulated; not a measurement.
{"formula": "Fr4HgBi2", "space_group": "R-3m", "property": "relaxed structure and formation energy", "method": {"name": "r²SCAN+rVV10", "program": "our DFT code", "known_error": "On compounds with a large volume per atom in our tests, it missed measured formation enthalpies by 0.06 eV per atom and volumes by 1.7% on average."}, "notes": ["A learned potential took the relaxation's first steps, and DFT finished it. No distortion of lower symmetry was looked for, except any that an order of spins or orbitals brings, so the crystal may be unstable against one.", "The values with spin–orbit coupling rest on a further run, with no atom moved. All the others leave it out. In our tests on six compounds, our DFT code and VASP differed by 0.01 eV per atom on average in the coupling's effect on the formation energy.", "The hull is built from a list of measured and predicted phases of these elements, in the same method. Most of those were relaxed by a learned potential and then loosely by DFT, which in a few left the potential's cell as it was.", "A label such as Fr1 counts that element's sites, in the structure's order.", "Our list of phases has no other structure of this formula, so none was compared.", "Nearly all the compounds of Fr from which the hull is built are copies of like elements' compounds, so a missing competing phase is likelier than usual.", "Francium has no stable isotope, so this crystal is radioactive.", "Its two gaps alone don't show whether spin–orbit coupling has inverted the bands.", "Without spin–orbit coupling, the gap in r²SCAN+rVV10 of a compound of Pb, Bi or Po can be far wider than the real one, as it is in PbTe and Bi₂Te₃.", "With spin–orbit coupling a gap in r²SCAN+rVV10 is usually too narrow, unless the bands are inverted, so it needn't be nearer the real one than the gap without."], "caution": "Some of these results are doubtful; see the notes after them.", "values": {"formation_energy_eV_per_atom": -0.477, "energy_above_hull_meV_per_atom": 0, "band_gap_eV": 0.37, "gap_is_direct": false, "least_direct_gap_eV": 0.64, "density_g_per_cm3": 6.21, "volume_Å3_per_atom": 57.66, "magnetic_order": "none", "formation_energy_with_spin_orbit_eV_per_atom": -0.499, "band_gap_with_spin_orbit_eV": 0.19, "least_direct_gap_with_spin_orbit_eV": 0.19, "dimensions_of_bonding": 3, "is_polar": false, "nearest_neighbours_Å": {"Hg–Bi": 2.75, "Fr–Bi": 3.89, "Fr–Hg": 4.02}, "neighbours": {"Fr1": "4 Bi (1 at 3.89 and 3 at 4.03 Å) and 6 Fr (3 at 4.61 and 3 at 4.73 Å)", "Fr2": "3 Hg at 4.02 Å, 3 Bi at 4.09 Å and 6 Fr (3 at 4.57 and 3 at 4.73 Å)", "Hg": "2 Bi at 2.75 Å (180° apart) and 6 Fr at 4.02 Å", "Bi": "1 Hg at 2.75 Å and 7 Fr (1 at 3.89, 3 at 4.03 and 3 at 4.09 Å)"}, "lowest_mixture_of_other_formulas": [{"formula": "Fr2Bi", "space_group": "Pnma", "share_of_atoms": 0.643, "formation_energy_eV_per_atom": -0.481, "structure_is_by_analogy": true}, {"formula": "Fr2Hg2Bi", "space_group": "Immm", "share_of_atoms": 0.357, "formation_energy_eV_per_atom": -0.363, "structure_is_by_analogy": true}], "energy_above_that_mixture_meV_per_atom": -38}, "structure": {"cell": {"a": 6.604, "c": 32.062}, "sites": [["Fr", "6c", 0, 0, 0.207], ["Fr", "6c", 0, 0, 0.3726], ["Hg", "3a", 0, 0, 0], ["Bi", "6c", 0, 0, 0.0857]], "relaxed_in": "r²SCAN+rVV10", "before_relaxation": {"source": "a guess, made by putting other elements into another crystal's structure, with its cell estimated from like compounds, by learned potentials and a fit to DFT's volumes", "space_group": "R-3m", "cell": {"a": 6.751, "c": 32.722}, "sites": [["Fr", "6c", 0, 0, 0.2074], ["Fr", "6c", 0, 0, 0.3763], ["Hg", "3a", 0, 0, 0], ["Bi", "6c", 0, 0, 0.0859]]}}, "notes_on_the_results": {"notes": ["With a gap as narrow as this crystal's, r²SCAN+rVV10 can put the wrong valley lowest, as it does in Ge.", "The formation energy is relative to bcc Fr (a calculated form, as the solid has never been made), solid Hg and rhombohedral Bi.", "The relaxed crystal is itself among the listed phases, one built by analogy with a form of Cs₄HgBi₂.", "No moments survive from a start with parallel spins.", "The band gap is indirect, from the zone-boundary point k = (0.5, 0, 0.5) to Γ. The least direct gap lies at Γ. Here k is in the reciprocal axes of the conventional cell."]}, "run_times": {"relaxation_and_ground_state": ["The learned potential PET-MAD, first guess at the structure, which DFT may not use (7 atoms): 16 s on 4 vCPUs (AMD EPYC).", "Our DFT code, r²SCAN+rVV10 single point, 3 runs (7 atoms): from 46 s (32 k-points) to 80 s (25 k-points, spin-polarised) on 4 vCPUs (Intel Xeon), summing to 3.0 min.", "Our DFT code, r²SCAN+rVV10 relaxation (7 atoms, 49 k-points, 7 steps): 3.5 min on 4 vCPUs (Intel Xeon).", "Our DFT code, r²SCAN+rVV10 relaxation (7 atoms, 108 k-points, 2 steps): 37 s on 16 vCPUs (Intel Xeon).", "Our DFT code, r²SCAN+rVV10 single point with band energies, 2 runs (7 atoms, 64 k-points): 54 s (bands at 8 k-points) and 71 s (bands at 36 k-points) on 4 vCPUs (Intel Xeon).", "Our DFT code, r²SCAN+rVV10+SOC single point with band energies, 2 runs (7 atoms, 32 k-points): 63 s (bands at 8 k-points) and 2.6 min (with a search for the band edges over many further k-points) on 16 vCPUs (Intel Xeon).", "Together these used 1.7 vCPU-hours."]}}